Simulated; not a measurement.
{"formula": "CaC2S2O6F6", "space_group": "R-3", "property": "relaxed structure and formation energy", "method": {"name": "r²SCAN+rVV10", "program": "dft", "known_error": "On layered crystals in our tests, it missed measured formation enthalpies by 0.08 eV per atom and volumes by 1.9% on average; but in 131 F-rich crystals, r²SCAN+rVV10, mostly without a U, made every volume smaller than the measured one, by 6% on average. Its competing phases and elements may have used any of our builds. Put on one zero, their energies agreed within 0.13 meV per atom in nine of ten, but about one magnetic run in fifty ended in another state."}, "notes": ["The hull is built from a list of measured and predicted phases of these elements, in the same method. Most of those were relaxed by a learned potential and then loosely by DFT, which in a few left the potential's cell as it was.", "Our list of phases has no other structure of this formula, so none was compared.", "The gap in r²SCAN+rVV10 is typically 20 to 30% too narrow, by our tests."], "structure": {"cell": {"a": 5.236, "c": 31.18}, "sites": [["Ca", "3a", 0, 0, 0], ["C", "6c", 0, 0, 0.2182], ["S", "6c", 0, 0, 0.2773], ["O", "18f", 0.0536, 0.4098, 0.3778], ["F", "18f", 0.0325, 0.254, 0.204]], "relaxed_in": "r²SCAN+rVV10", "before_relaxation": {"source": "a calculated one from the Materials Cloud three-dimensional crystals database, as copied in the data set Massive Atomic Diversity", "space_group": "R-3", "cell": {"a": 5.626, "c": 32.118}, "sites": [["Ca", "3a", 0, 0, 0], ["C", "6c", 0, 0, 0.2234], ["S", "6c", 0, 0, 0.2812], ["O", "18f", 0.0502, 0.468, 0.3744], ["F", "18f", 0.0699, 0.251, 0.2094]]}}, "values": {"formation_energy_eV_per_atom": -1.87, "energy_above_hull_meV_per_atom": 152, "cohesive_energy_eV_per_atom": 4.59, "band_gap_eV": 7.31, "gap_is_direct": false, "least_direct_gap_eV": 7.49, "density_g_per_cm3": 2.28, "volume_Å3_per_atom": 14.52, "magnetic_order": "none", "dimensions_of_bonding": 2, "is_polar": false, "nearest_neighbours_Å": {"C–F": 1.33, "S–O": 1.45, "Ca–O": 2.32}, "neighbours": {"Ca": "6 O at 2.32 Å [CaO₆ octahedron]", "C": "3 F at 1.33 Å and 1 S at 1.84 Å", "S": "3 O at 1.45 Å and 1 C at 1.84 Å", "O": "1 S at 1.45 Å and 1 Ca at 2.32 Å", "F": "1 C at 1.33 Å"}, "lowest_mixture_of_other_formulas": [{"formula": "SOF2", "space_group": "P2_1/c", "share_of_atoms": 0.471, "formation_energy_eV_per_atom": -1.651, "structure_is_from": "the Materials Project"}, {"formula": "CO2", "space_group": "Pa-3", "share_of_atoms": 0.353, "formation_energy_eV_per_atom": -1.384, "structure_is_from": "the Materials Project"}, {"formula": "CaF2", "space_group": "Fm-3m", "share_of_atoms": 0.176, "formation_energy_eV_per_atom": -4.289, "structure_is_from": "the Materials Project"}], "energy_above_that_mixture_meV_per_atom": 152}, "notes_on_the_results": {"notes": ["DFT reaches this structure both by itself and after a learned potential has taken the relaxation's first steps. No distortion of lower symmetry was looked for, except any that an order of spins or orbitals brings, so the crystal may be unstable against one.", "Through its 6 O, Ca shares corners with 6 S. Through its 3 F, C shares no corner. Through its 3 O, S shares corners with 3 Ca.", "The strongest bonds, judged by their lengths, form layers, and the shortest contact between those is F–F at 2.95 Å.", "The formation energy is relative to fcc Ca, graphite, orthorhombic S₈, O₂ molecules and F₂ molecules.", "No moments survive from a start with parallel spins.", "The band gap is indirect, from the zone-boundary point k = (0.5, 0, 0.5) to Γ. The least direct gap lies at Γ. Here k is in the reciprocal axes of the conventional cell."]}, "run_times": {"relaxation_and_ground_state": ["r²SCAN+rVV10 single point, 2 runs (17 atoms, spin-polarised): 11 s (49 k-points) and 11 s (32 k-points) on 4 vCPUs (AMD EPYC).", "r²SCAN+rVV10 relaxation, 4 runs (17 atoms): from 6 s (25 k-points, 8 steps) to 8 s (32 k-points, 6 steps) on 16 vCPUs (AMD EPYC), summing to 29 s.", "r²SCAN+rVV10 single point with band energies (17 atoms, 49 k-points, bands at 47 k-points): 7 s on 16 vCPUs (AMD EPYC).", "r²SCAN+rVV10 single point with band energies (17 atoms, 49 k-points, bands at 11 k-points): 6 s on 4 vCPUs (AMD EPYC).", "Together these used 11 vCPU-minutes."]}}